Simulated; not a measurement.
{"material": "amorphous SiO₂/largely crystalline HfO₂ with an oxide layer of 50% Ce and 50% W", "family": "dipole layers between amorphous silica and largely crystalline hafnia", "design": {"dopant": "Ce", "codopant": "W", "share": 50}, "added_cations_1e14_per_cm2": {"Ce": 3.63, "W": 3.63}, "method": "Learned potentials made this structure. NEP89 quenched the two films, and PET-MAD relaxed them, and then, with every mass set to 25 u, melted the middle of the stack at 5000 K, held it at 3200 K for 4.5 ps, cooled it to 1400 K in 9 ps and then to 100 K, and relaxed it. r²SCAN at 500 eV (PAW, Γ point, dipole correction) then relaxed it for up to 12 steps, towards 0.12 eV/Å. Atoms tagged 0 stayed where the potentials put them, and those tagged 2 moved as one body. The undoped stacks' and crystalline oxides' values were calculated beforehand in the DFT code, with the same PAW files. A threshold shift is the vacuum step of a blank, which is the same stack with a layer of HfO₂, less this stack's.", "check_against_measurements": "This method missed its check: for six elements, differences between mean shifts were 0.32 V off, where 0.25 was allowed and predicting no change gives 0.44. That supports a large change's direction, and not its size. The other quantities are unchecked. No measured shift was compared for Ce. No measured shift was compared for W.", "limits": "There is no silicon channel, gate metal or fixed charge, and the layer was put at the interface by hand. The potentials have no explicit long-range electrostatics. PET-MAD's energies favour large dipoles more than r²SCAN's do, so it probably exaggerates differences between layers. The slab's free faces can set its gap. The melt's height is fixed by an assumed volume for each oxide, which the added thickness mostly repeats.", "note": "This is one small glass. Its step scatters from glass to glass by 0.6 to 1.2 V, depending on the layer, so only the mean of many is a prediction. A state's shares are as the DFT code divides it among the atoms, and another division would give other shares.", "zero_of_the_shifts": "The blank only adds HfO₂ to HfO₂, which should shift nothing, yet its vacuum step lies 0.26 ± 0.05 V from that of the stack with no layer, for an unknown cause. So the zero of these shifts is unsure by about that much, and those from the blank were mostly more negative than the measured ones.", "threshold_shift_of_all_cells_V": {"mean": -0.465, "standard_error": 0.059, "cells": 124, "mean_from_the_stack_with_no_layer": -0.196}, "r2SCAN": {"vacuum_step_hafnia_less_silica_eV": -1.276, "slab_gap_eV": 1.301, "highest_filled_state_shares": {"O": 0.9, "Si": 0.0, "Hf": 0.05, "W": 0.0, "Ce": 0.04}, "lowest_empty_state_shares": {"O": 0.03, "Si": 0.0, "Hf": 0.0, "W": 0.0, "Ce": 0.97}, "threshold_shift_V": -0.564, "largest_force_left_eV_per_angstrom": 0.093, "dopants": {"Ce": {"effective_coordination_number": 4.54, "oxygen_bond_angstrom": 2.208, "share_of_its_oxygens_on_Si": 0.26, "share_of_its_oxygens_on_Hf": 0.37}, "W": {"effective_coordination_number": 4.15, "oxygen_bond_angstrom": 1.806, "share_of_its_oxygens_on_Si": 0.06, "share_of_its_oxygens_on_Hf": 0.35}}, "Si_O_Si_bridges": 44, "oxygens_on_one_Si": 8, "O_O_bonds": 0}, "structure_from_the_learned_potentials": {"cell_angstrom": [10.5, 10.5, 30.0], "elements": "O Si O Si O O Si Si O Si O Si O O O O Si O O O O Si Si O O O Si O O O O O Si O O O O Si O O O O Si O O Si Si Si O O O Si O O Si O O O O O O Si Si O O O O O Si Si Si Si O Hf O O Hf O O O Hf Hf O O O Hf O Hf O Hf O O Hf O O O O Hf O O O O O Hf Hf O O Hf Hf O O Hf Hf O Hf O O Hf O O O O O O O O Hf O Hf O Hf O O O O O O Hf O O O Hf Hf Hf O W O O O O O Ce W O O O O O O Ce O O O O O Ce W O W Ce O O", "tags": "0011100001111100010101111001100101010111011010111111001101100000000000111122222221121211112122221211111121212222222221211112222111221212111121111111111111111111111111111111", "positions_angstrom": [[10.264, 2.8, 5.325], [2.263, 7.018, 6.87], [3.86, 8.125, 10.715], [6.777, 9.682, 12.062], [2.353, 5.996, 10.834], [3.798, 2.827, 8.115], [10.419, 5.594, 7.365], [8.931, 3.667, 5.834], [3.517, 6.931, 5.867], [4.287, 8.066, 12.306], [4.028, 0.702, 9.859], [4.277, 2.323, 9.567], [7.951, 3.998, 11.211], [6.544, 10.056, 10.524], [2.628, 7.058, 8.45], [5.298, 7.05, 7.691], [6.586, 6.3, 8.283], [3.626, 4.691, 17.325], [7.691, 7.498, 8.348], [8.858, 6.464, 10.478], [1.378, 5.684, 6.687], [3.372, 2.962, 12.311], [9.549, 0.066, 12.221], [9.306, 2.386, 9.815], [0.095, 0.083, 10.961], [4.754, 1.205, 6.173], [3.985, 2.627, 6.51], [5.924, 2.072, 9.563], [2.329, 1.791, 12.681], [5.816, 10.239, 8.144], [1.142, 0.468, 5.956], [4.804, 2.643, 12.991], [9.658, 3.0, 8.396], [3.501, 8.979, 13.343], [2.437, 2.69, 5.962], [9.774, 2.947, 15.567], [10.167, 6.987, 8.142], [7.592, 5.567, 11.03], [2.661, 4.321, 12.861], [8.367, 9.442, 12.267], [7.506, 3.908, 5.048], [1.304, 8.34, 10.372], [5.642, 0.437, 9.566], [3.308, 9.922, 7.266], [10.378, 3.446, 12.185], [5.055, 7.336, 6.103], [0.387, 9.519, 9.774], [9.039, 7.45, 9.201], [6.471, 5.726, 9.822], [8.775, 1.523, 12.194], [9.385, 8.96, 9.562], [2.561, 5.878, 12.448], [1.452, 8.335, 6.362], [1.031, 9.946, 8.362], [2.563, 7.386, 10.031], [3.624, 3.211, 10.722], [5.306, 8.948, 5.88], [4.062, 6.5, 12.773], [7.203, 6.009, 12.528], [5.923, 6.235, 5.238], [10.247, 4.506, 8.548], [1.723, 9.815, 6.94], [6.281, 4.722, 5.809], [6.855, 5.044, 7.298], [4.933, 3.802, 5.881], [8.547, 2.899, 7.217], [9.44, 5.187, 6.144], [0.447, 2.175, 7.81], [0.943, 2.064, 6.241], [4.836, 10.209, 6.838], [5.515, 1.483, 13.873], [9.109, 2.897, 11.344], [7.732, 6.389, 16.724], [7.461, 9.314, 19.486], [0.542, 6.516, 24.889], [0.537, 8.958, 24.95], [9.291, 2.57, 24.528], [2.288, 6.565, 22.93], [4.037, 6.515, 24.887], [2.289, 1.317, 22.946], [2.288, 7.811, 24.519], [0.617, 4.112, 19.74], [7.729, 3.767, 17.607], [9.288, 9.29, 23.137], [4.026, 5.432, 21.201], [5.791, 2.57, 24.528], [2.578, 3.011, 19.756], [3.994, 4.434, 19.376], [0.465, 2.644, 21.119], [2.256, 6.925, 20.78], [5.785, 6.569, 22.929], [9.269, 5.099, 19.507], [0.541, 5.152, 23.412], [2.289, 4.035, 23.131], [7.54, 8.958, 24.952], [0.539, 3.714, 24.946], [5.77, 8.172, 19.232], [9.288, 7.813, 24.52], [2.153, 5.507, 19.351], [3.998, 8.028, 21.006], [7.568, 7.933, 21.02], [4.159, 9.493, 17.327], [5.802, 5.512, 19.241], [4.096, 9.43, 19.255], [4.039, 10.404, 23.428], [0.558, 0.12, 21.272], [9.292, 6.565, 22.933], [2.167, 1.362, 20.838], [7.54, 10.406, 23.43], [5.79, 4.04, 23.133], [7.54, 1.272, 24.905], [2.289, 2.567, 24.528], [0.539, 10.404, 23.429], [9.293, 4.036, 23.129], [7.542, 5.152, 23.41], [0.542, 1.27, 24.905], [4.037, 8.956, 24.948], [7.364, 4.223, 19.604], [4.04, 1.27, 24.904], [7.452, 5.419, 21.286], [5.881, 0.194, 19.307], [2.32, 0.199, 19.22], [0.541, 5.44, 21.326], [5.79, 9.294, 23.141], [7.542, 3.714, 24.943], [5.79, 1.321, 22.946], [5.788, 7.812, 24.519], [1.391, 6.718, 13.18], [9.37, 1.344, 20.787], [5.432, 7.948, 15.183], [4.039, 5.151, 23.411], [2.288, 9.29, 23.137], [4.054, 0.478, 21.22], [9.29, 1.316, 22.947], [7.571, 0.12, 21.29], [7.537, 6.517, 24.883], [0.433, 7.899, 20.695], [9.251, 6.724, 20.762], [8.95, 7.79, 18.887], [1.64, 6.162, 15.803], [4.038, 3.713, 24.944], [5.735, 6.882, 20.801], [4.036, 9.439, 15.38], [5.941, 1.415, 20.844], [2.415, 8.137, 19.058], [8.636, 7.899, 16.852], [7.564, 9.241, 17.308], [0.002, 8.157, 16.888], [6.057, 4.626, 15.511], [7.905, 1.409, 16.874], [2.028, 9.312, 15.552], [0.626, 9.288, 18.867], [6.559, 3.11, 16.314], [6.737, 2.176, 14.698], [0.736, 4.007, 17.59], [5.181, 2.578, 17.15], [4.516, 0.773, 14.893], [6.21, 0.379, 12.942], [8.767, 7.982, 14.987], [6.699, 6.595, 14.495], [9.761, 2.51, 18.953], [5.918, 8.345, 12.399], [9.227, 10.441, 19.319], [5.424, 3.095, 19.924], [10.453, 10.5, 13.567], [0.62, 2.256, 13.799], [2.041, 4.608, 16.498], [0.104, 0.698, 16.974], [9.529, 2.06, 17.133], [0.733, 8.204, 14.592], [2.09, 3.345, 15.259], [7.735, 2.602, 20.749]]}, "structure_after_r2SCAN": {"cell_angstrom": [10.5, 10.5, 30.0], "elements": "O Si O Si O O Si Si O Si O Si O O O O Si O O O O Si Si O O O Si O O O O O Si O O O O Si O O O O Si O O Si Si Si O O O Si O O Si O O O O O O Si Si O O O O O Si Si Si Si O Hf O O Hf O O O Hf Hf O O O Hf O Hf O Hf O O Hf O O O O Hf O O O O O Hf Hf O O Hf Hf O O Hf Hf O Hf O O Hf O O O O O O O O Hf O Hf O Hf O O O O O O Hf O O O Hf Hf Hf O W O O O O O Ce W O O O O O O Ce O O O O O Ce W O W Ce O O", "tags": "0011100001111100010101111001100101010111011010111111001101100000000000111122222221121211112122221211111121212222222221211112222111221212111121111111111111111111111111111111", "positions_angstrom": [[10.264, 2.8, 5.325], [2.263, 7.018, 6.87], [3.947, 8.267, 10.616], [6.921, 9.881, 12.008], [2.498, 6.116, 10.872], [3.798, 2.827, 8.115], [10.419, 5.594, 7.365], [8.931, 3.667, 5.834], [3.517, 6.931, 5.867], [4.4, 8.333, 12.199], [4.184, 0.816, 9.947], [4.37, 2.424, 9.558], [7.997, 4.063, 11.268], [6.779, 10.313, 10.472], [2.628, 7.058, 8.45], [5.298, 7.05, 7.691], [6.586, 6.3, 8.283], [3.614, 4.957, 17.26], [7.691, 7.498, 8.348], [8.869, 6.492, 10.477], [1.378, 5.684, 6.687], [3.52, 3.177, 12.288], [9.692, 0.195, 12.232], [9.309, 2.424, 9.835], [0.176, 0.152, 10.938], [4.754, 1.205, 6.173], [3.985, 2.627, 6.51], [6.014, 2.202, 9.404], [2.425, 2.049, 12.689], [5.816, 10.239, 8.144], [1.142, 0.468, 5.956], [4.964, 2.819, 12.909], [9.658, 3.0, 8.396], [3.684, 9.362, 13.166], [2.437, 2.69, 5.962], [9.852, 3.295, 15.414], [10.167, 6.987, 8.142], [7.595, 5.616, 11.028], [2.905, 4.548, 12.897], [8.496, 9.595, 12.271], [7.506, 3.908, 5.048], [1.357, 8.384, 10.384], [5.765, 0.566, 9.51], [3.308, 9.922, 7.266], [10.514, 3.636, 12.091], [5.055, 7.336, 6.103], [0.416, 9.537, 9.782], [9.047, 7.47, 9.194], [6.476, 5.73, 9.821], [9.006, 1.69, 12.282], [9.416, 8.968, 9.59], [2.712, 6.095, 12.482], [1.452, 8.335, 6.362], [1.031, 9.946, 8.362], [2.64, 7.473, 10.01], [3.746, 3.364, 10.689], [5.306, 8.948, 5.88], [4.178, 6.805, 12.793], [7.171, 6.115, 12.494], [5.923, 6.235, 5.238], [10.247, 4.506, 8.548], [1.723, 9.815, 6.94], [6.281, 4.722, 5.809], [6.855, 5.044, 7.298], [4.933, 3.802, 5.881], [8.547, 2.899, 7.217], [9.44, 5.187, 6.144], [0.447, 2.175, 7.81], [0.943, 2.064, 6.241], [4.836, 10.209, 6.838], [5.664, 1.68, 13.822], [9.216, 3.03, 11.337], [7.582, 6.74, 16.746], [7.41, 9.724, 19.406], [0.489, 6.952, 24.812], [0.484, 9.394, 24.874], [9.239, 3.006, 24.451], [2.235, 7.001, 22.854], [3.985, 6.951, 24.811], [2.236, 1.754, 22.87], [2.235, 8.247, 24.443], [0.569, 4.479, 19.708], [7.744, 4.118, 17.558], [9.235, 9.726, 23.06], [3.947, 5.843, 21.125], [5.738, 3.006, 24.451], [2.528, 3.407, 19.713], [3.947, 4.83, 19.328], [0.418, 3.046, 21.101], [2.202, 7.309, 20.68], [5.733, 7.005, 22.853], [9.227, 5.475, 19.447], [0.488, 5.588, 23.335], [2.236, 4.472, 23.054], [7.487, 9.394, 24.876], [0.486, 4.15, 24.87], [5.74, 8.572, 19.149], [9.236, 8.25, 24.444], [2.083, 5.882, 19.225], [3.944, 8.429, 20.903], [7.531, 8.35, 20.942], [4.122, 9.822, 17.217], [5.736, 5.917, 19.173], [4.055, 9.817, 19.137], [3.986, 10.84, 23.352], [0.512, 0.518, 21.183], [9.239, 7.002, 22.857], [2.127, 1.749, 20.768], [7.487, 10.842, 23.354], [5.738, 4.476, 23.056], [7.488, 1.708, 24.828], [2.237, 3.004, 24.452], [0.486, 10.84, 23.352], [9.24, 4.472, 23.052], [7.49, 5.588, 23.333], [0.49, 1.707, 24.828], [3.984, 9.392, 24.872], [7.302, 4.626, 19.522], [3.988, 1.706, 24.827], [7.398, 5.831, 21.199], [5.834, 0.595, 19.224], [2.285, 0.582, 19.144], [0.505, 5.854, 21.246], [5.737, 9.73, 23.064], [7.49, 4.151, 24.866], [5.737, 1.758, 22.87], [5.736, 8.248, 24.443], [1.527, 6.905, 13.212], [9.326, 1.729, 20.714], [5.444, 8.237, 15.1], [3.986, 5.588, 23.335], [2.235, 9.727, 23.061], [4.01, 0.9, 21.158], [9.237, 1.753, 22.871], [7.523, 0.529, 21.201], [7.484, 6.954, 24.806], [0.372, 8.291, 20.58], [9.198, 7.112, 20.688], [8.868, 8.137, 18.789], [1.533, 6.382, 15.801], [3.986, 4.149, 24.868], [5.69, 7.296, 20.72], [4.059, 9.704, 15.26], [5.891, 1.818, 20.763], [2.365, 8.513, 18.963], [8.533, 8.227, 16.824], [7.51, 9.624, 17.179], [-0.088, 8.53, 16.797], [6.156, 4.848, 15.39], [8.067, 1.8, 16.817], [2.076, 9.43, 15.398], [0.593, 9.669, 18.779], [6.66, 3.352, 16.247], [6.877, 2.382, 14.647], [0.656, 4.212, 17.518], [5.262, 2.818, 17.04], [4.623, 1.026, 14.832], [6.372, 0.56, 12.919], [8.705, 8.16, 14.931], [6.683, 6.829, 14.434], [9.779, 2.848, 18.927], [6.048, 8.54, 12.264], [9.197, 10.802, 19.233], [5.372, 3.494, 19.841], [10.587, 10.605, 13.573], [0.688, 2.459, 13.759], [2.012, 4.848, 16.477], [0.257, 1.146, 16.89], [9.679, 2.496, 17.067], [0.644, 8.38, 14.57], [2.106, 3.61, 15.225], [7.689, 2.995, 20.634]]}, "run_times": ["melt and quench of 2 cells with the learned potential PET-MAD, 64 runs (172 atoms): 3,196 to 5,453 s each on 4 vCPUs (AMD EPYC).", "r²SCAN relaxation, 128 runs (172 atoms): 432 to 8,788 s each on 16 vCPUs (AMD EPYC, Intel Xeon).", "HSE06 single point, 4 runs (172 atoms): 599 to 1,943 s each on 16 vCPUs (AMD EPYC, Intel Xeon)."]}